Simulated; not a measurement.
{"what": "The passage of one Si atom through monolayer h-BN with no defect.", "series": ["Non-metal atoms through monolayer h-BN with no defect (the atom changes)", "Si atoms through openings in monolayer h-BN (the opening changes)", "Si atoms through sheets with no defect (the sheet changes)"], "method": "Plane-wave PAW DFT in VASP 6.6.1, with Gaussian smearing of 0.01 eV, and a correction of the energy for the cell's dipole. Structures, and every value that names no other method, are from r²SCAN+rVV10 on Γ alone, at its own lattice constant. Structures, paths and vibrations are on quicker settings (450 eV, coarser grids and softer datasets), and the values under energies are single points at 500 eV. At each minimum and top the next lower total moment was tried too. So was the next higher, if the free guest and the empty sheet have that much, if moments were opposed, or if the gap for turning a spin was under 1.2 eV. Where a low-lying state had two or more unpaired electrons on separate atoms, one start with those opposed was tried as well. The values of HSE06+D3(BJ), rev-vdW-DF2, RPBE+D3(0) are single points at those structures, from r²SCAN+rVV10's lowest spin state and any of another total within 0.4 eV, and not their own minima or saddles. D3 is added by the library dftd3, with no three-body term. The periodic cell is neutral, with one guest, and the sheet free-standing, with no substrate or field. Spin is collinear, with no spin–orbit coupling. Energies are static, with no zero-point or thermal terms, except where they say so.", "search": "The learned potential PET-MAD-S 1.6 proposed the structures: it dropped the atom on up to ten spots of each face (or of one, where they're alike) and put it at 16 random places in the sheet, all within 2.3 Å of the cell's middle, and relaxed 3 ways through, of which 2 had their minima relaxed in DFT. The minima and tops given here were then relaxed in r²SCAN+rVV10, with every atom free and the cell fixed, by our own optimiser. A hop's images were roughly relaxed across it, each with a spring to its proposed place, and its saddle was then converged with no spring. A saddle's order was tested only in the guest's own vibrations. The atom was also dropped on any of the usual sites that those lacked in r²SCAN+rVV10 itself, and straight over the potential's best landing if that lay within the sheet and no other drop had reached it. The path is the lowest over all those hops, which may be joined through copies by symmetry. Hops that looked far lower than the highest weren't climbed. No path was tried on which the atom stays behind in place of one of the sheet's, or carries one away, so a lower route may exist.", "lab_check": "This kind missed its only measured barrier: r²SCAN+rVV10 gives 4.2 eV for H through flat graphene, four times the 1.0 eV that one lab infers for it (Sun et al., arXiv:1912.09220), perhaps of another process. H's binding to graphene is within 3% of a value inferred from its lifetime on graphite, and Si's bond in graphene's vacancy within 4% of its imaged length. Six of seven observed sites or moments are right. The exception is H on h-BN, which is seen on B in a thin film, and here rests unbonded. Nothing is checked for the chalcogenides, or for a barrier at a defect.", "known_errors": "The search can miss a lower path or minimum. Two random cases that were searched again, harder and from another seed, gave the same within 1 meV, which is too few to say how often. The cell's size is still untested for atoms. The other functionals are at the main one's lattice constant, so part of their spread is strain. In graphene and h-BN, RPBE gains about 0.8 eV for each Å by which the sheet's bonds lengthen in all, which can be most of a low barrier, and rev-vdW-DF2 a third of that. ", "definitions": "A minimum counts if the guest has pulled none of the sheet's atoms from its place, or else only where no other was found. A landing is the lowest such one that an atom dropped from that side relaxed into, which can lie within the sheet, or any lower one on the paths at over 0.5 Å from the middle on that side, if the way from there has the same top. A barrier is the path's top over that landing, so it leaves out the energy to get away again afterwards. The binding energy is the free atom's and the empty sheet's, less that of the deepest minimum that counts, which needn't lie on the path. A height is over the sheet's middle plane, as that lies about the atom. ", "empty_sheet": {"cell": "B36N36", "lattice_constant_A": 2.498, "faces_are_alike": true, "widest_straight_channel_radius_to_the_nuclei_A": 1.44, "buckling_A": 0.01, "cell_moment_muB": 0, "gap_between_the_cells_levels_at_Γ_eV": {"r²SCAN+rVV10": 5.18, "HSE06+D3(BJ)": 5.65}}, "free_atom_moment_muB": {"r²SCAN+rVV10": 2.0, "HSE06+D3(BJ)": 2.0, "rev-vdW-DF2": 2.0, "RPBE+D3(0)": 2.0}, "outcome": "In r²SCAN+rVV10 the top lies 4.7 eV over the free atom, so a landed atom leaves the sheet more easily than it passes, unless leaving has as high a barrier, which wasn't calculated. In r²SCAN+rVV10 the cell's moment is 2 μB at the upper landing and 0 at the top, so the barrier assumes that the spin changes freely on the way.", "energies": {"barrier_from_above_eV": {"r²SCAN+rVV10": 5.47, "HSE06+D3(BJ)": 5.72, "rev-vdW-DF2": 5.12, "RPBE+D3(0)": 4.94}, "binding_energy_eV": {"r²SCAN+rVV10": 0.75, "HSE06+D3(BJ)": 0.78, "rev-vdW-DF2": 0.77, "RPBE+D3(0)": 0.66}, "top_over_the_free_atom_eV": {"r²SCAN+rVV10": 4.72, "HSE06+D3(BJ)": 4.94, "rev-vdW-DF2": 4.35, "RPBE+D3(0)": 4.28}}, "the_guest's_vibrations_per_cm": {"about": "Harmonic, and negative where imaginary. The sheet is held still, so the top's lowest, which is taken as the one along the path, can be real. Those under about 100, or 200 for H, are within the noise.", "at_the_landing_from_above": [92, 93, 194], "at_the_top": [192, 468, 645]}, "what_zero_point_energy_would_add_to_the_barrier_eV": 0.05, "rates": {"about": "Passages a second of an atom at the upper landing, by harmonic transition-state theory with no tunnelling: the prefactor times exp(−barrier/kT). The prefactor has only the guest's own vibrations and zero-point energy, with the sheet held still and soft or imaginary modes taken as at least 50 cm⁻¹, so it's rough, by a factor of ten or more. It leaves out getting away on the far side, and the atom's leaving, pairing or etching the sheet by easier ways.", "at_25_C": {"log10_of_the_prefactor_per_s": 11.0, "log10_of_the_rate_per_s": {"r²SCAN+rVV10": -81.5, "HSE06+D3(BJ)": -85.7, "rev-vdW-DF2": -75.6, "RPBE+D3(0)": -72.5}, "spread_in_decades": 13.2}, "at_400_C": {"log10_of_the_prefactor_per_s": 11.2, "log10_of_the_rate_per_s": {"r²SCAN+rVV10": -29.8, "HSE06+D3(BJ)": -31.7, "rev-vdW-DF2": -27.2, "RPBE+D3(0)": -25.8}, "spread_in_decades": 5.8}}, "landing_from_above": {"height_A": 2.27, "nearest_neighbours_A": {"N": [2.16]}, "moment_in_the_guest's_paw_sphere_muB": 0.51, "guest_bader_charge_e": 0.1, "largest_move_of_a_sheet_atom_A": 0.3, "cell_moment_muB": {"r²SCAN+rVV10": 2.0, "HSE06+D3(BJ)": 2.0, "rev-vdW-DF2": 2.0, "RPBE+D3(0)": 2.0}, "gap_between_the_cells_levels_at_Γ_eV": {"r²SCAN+rVV10": 2.02, "HSE06+D3(BJ)": 2.5}}, "top_of_the_path": {"nearest_neighbours_A": {"N": [1.7], "B": [1.85, 2.01]}, "moment_in_the_guest's_paw_sphere_muB": 0.0, "guest_bader_charge_e": 2.11, "largest_move_of_a_sheet_atom_A": 2.46, "sheet_bonds_opened": ["B–N from 1.44 to 3.25 Å", "B–N from 1.44 to 3.28 Å"], "cell_moment_muB": 0, "gap_between_the_cells_levels_at_Γ_eV": {"r²SCAN+rVV10": 2.04, "HSE06+D3(BJ)": 2.8}, "energy_of_deforming_the_sheet_alone_eV": 12.77}, "path": {"about": "From above to below, in r²SCAN+rVV10 on the quicker settings. Energies count from the landing from above, and the images' include the smearing's entropy. Images are only roughly relaxed, on springs, and can lie a few per cent over a saddle. Of two humps in a hop that mirror each other only one was climbed.", "steps": [{"minimum_eV": 0.0, "height_A": 2.27, "nearest_neighbours_A": {"N": [2.16]}}, {"hop": "it gave no reliable top, but its images lie well under the highest hop's", "highest_image_eV": 4.78}, {"minimum_eV": 4.57, "height_A": 0.57, "nearest_neighbours_A": {"N": [1.72, 1.75, 1.76], "B": [2.03, 2.14]}}, {"hop": "climbed", "top_eV": 5.43, "images_height_A": [0.57, 0.38, 0.35, 0.18, -0.0, -0.34, -0.86, -1.13, -1.37, -1.64, -1.95, -2.23, -2.37, -2.31, -2.27], "images_eV": [4.57, 4.72, 4.93, 4.41, 4.61, 5.43, 4.76, 4.56, 4.51, 3.03, 1.29, 0.68, 0.35, 0.09, 0.0], "images_cell_moment_muB": [0.0, 0.0, 0.0, 0.0, 0.0, 0.0, 0.0, 0.0, 0.0, 0.0, 0.0, 0.0, 2.0, 2.0, 2.0], "its_dips_relaxed": [{"minimum_eV": 3.34, "height_A": 0.48, "nearest_neighbours_A": {"N": [1.71, 1.74, 1.8], "B": [2.09]}}]}, {"minimum_eV": 0.0, "height_A": -2.27, "nearest_neighbours_A": {"N": [2.16]}}]}, "structures": {"about": "Cartesian positions in Å, from r²SCAN+rVV10, of the guest and then of 24 of the sheet's atoms about its way.", "cell": [[14.99, 0.0, 0.0], [-7.495, 12.982, 0.0], [0.0, 0.0, 14.0]], "empty": ["B 0.00 1.44 0.00", "N 1.25 0.72 0.00", "B -1.25 3.61 0.00", "N 0.00 2.88 0.00", "N -1.25 5.05 0.00", "B 1.25 -0.72 0.00", "N 2.50 -1.44 0.00", "B 2.50 1.44 0.00", "N 3.75 0.72 0.00", "B 1.25 3.61 0.00", "N 2.50 2.88 0.00", "N 1.25 5.05 0.00", "B 3.75 -0.72 0.00", "N -3.75 0.72 0.00", "B -2.50 -2.88 0.00", "B -3.75 -0.72 0.00", "N -2.50 -1.44 0.00", "B -2.50 1.44 0.00", "N -1.25 0.72 0.00", "B -3.75 3.61 -0.01", "N -2.50 2.88 0.00", "B 0.00 -2.88 0.00", "B -1.25 -0.72 0.00", "N 0.00 -1.44 0.00"], "landing_from_above": ["Si -1.25 0.72 2.46", "B 0.02 1.46 0.16", "N 1.25 0.72 0.06", "B -1.25 3.61 0.05", "N 0.00 2.89 0.06", "N -1.25 5.05 0.00", "B 1.25 -0.72 0.05", "N 2.50 -1.44 0.01", "B 2.50 1.44 0.01", "N 3.75 0.72 -0.02", "B 1.25 3.61 0.01", "N 2.50 2.88 0.00", "N 1.25 5.05 -0.02", "B 3.75 -0.72 -0.02", "N -3.75 0.72 0.06", "B -2.50 -2.89 0.02", "B -3.75 -0.72 0.05", "N -2.50 -1.45 0.07", "B -2.52 1.46 0.16", "N -1.25 0.72 0.30", "B -3.75 3.61 0.01", "N -2.50 2.89 0.06", "B 0.00 -2.89 0.02", "B -1.25 -0.75 0.17", "N 0.00 -1.45 0.07"], "top_of_the_path": ["Si -0.61 1.72 -0.86", "B 0.25 0.59 -2.04", "N 1.23 0.59 -0.77", "B -1.29 3.72 0.40", "N -0.08 3.02 0.10", "N -1.27 5.14 0.57", "B 1.25 -0.80 -0.27", "N 2.50 -1.44 0.03", "B 2.44 1.44 -0.45", "N 3.70 0.74 -0.27", "B 1.20 3.66 0.00", "N 2.42 2.89 -0.28", "N 1.23 5.09 0.21", "B 3.74 -0.70 -0.07", "N -3.68 0.79 -0.25", "B -2.50 -2.87 -0.22", "B -3.67 -0.69 -0.41", "N -2.46 -1.47 -0.61", "B -2.49 1.61 -0.14", "N -0.78 -0.29 -2.20", "B -3.80 3.67 0.39", "N -2.54 2.97 0.35", "B -0.01 -2.90 0.10", "B -1.11 -1.06 -1.05", "N 0.02 -1.50 -0.21"]}, "run_times": ["r²SCAN+rVV10 relaxations of the perfect sheet's unit in VASP, at eight lattice constants (2 atoms): 412 s on 8 vCPUs (AMD EPYC).", "r²SCAN+rVV10 relaxation in VASP, with any trials of other spin states, 11 runs (72 to 73 atoms): 275 to 8,357 s each on 16 vCPUs (AMD EPYC, Intel Xeon).", "a search for resting places and paths, by the learned potential PET-MAD-S 1.6 (73 atoms): 1,276 s on 8 vCPUs (AMD EPYC).", "r²SCAN+rVV10 relaxation of one image across its path, in VASP, 44 runs (73 atoms): 388 to 3,834 s each on 16 vCPUs (AMD EPYC, Intel Xeon).", "r²SCAN+rVV10 search for a saddle in VASP, which didn't settle, 4 runs (73 atoms): 1,051 to 11,686 s each on 16 vCPUs (AMD EPYC, Intel Xeon).", "r²SCAN+rVV10 search for a saddle in VASP, with the guest's vibrations and any trials of other spin states there, 2 runs (73 atoms): 1,157 to 1,545 s each on 16 vCPUs (AMD EPYC).", "single points in VASP, with any trials of other spin states, by r²SCAN+rVV10, rev-vdW-DF2, RPBE+D3(0), 3 runs (72 to 73 atoms): 446 to 1,839 s each on 16 vCPUs (AMD EPYC, Intel Xeon).", "single points in VASP, with any trials of other spin states, by r²SCAN+rVV10, HSE06+D3(BJ), 3 runs (72 to 73 atoms): 431 to 1,229 s each on 32 vCPUs (AMD EPYC, Intel Xeon).", "single points in VASP, with any trials of other spin states, by r²SCAN+rVV10 (72 atoms): 263 s on 16 vCPUs (Intel Xeon).", "the guest's vibrations by finite differences, in r²SCAN+rVV10, in VASP (73 atoms): 987 s on 16 vCPUs (Intel Xeon).", "single points in VASP, with any trials of other spin states, by r²SCAN+rVV10, rev-vdW-DF2, RPBE+D3(0) (1 atoms): 586 s on 8 vCPUs (AMD EPYC).", "single points in VASP, with any trials of other spin states, by r²SCAN+rVV10, HSE06+D3(BJ) (1 atoms): 366 s on 8 vCPUs (AMD EPYC).", "single points in VASP, with any trials of other spin states, by r²SCAN+rVV10 (1 atoms): 328 s on 8 vCPUs (AMD EPYC)."]}